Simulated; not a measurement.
{"formula": "Sc2Ta4C3P3", "space_group": "C2/c", "property": "electric field gradients and quadrupole couplings", "method": {"name": "r²SCAN", "program": "dft", "known_error": "In our tests on 74 crystals, 83 quadrupole couplings of various elements lay typically 10% from the measured ones, and within 25% four times in five, though small ones can be far off."}, "notes": ["The gradients are for atoms at rest. Vzz is the tensor's principal value of largest size. A coupling is the size of eQVzz/h, for the isotope's tabulated quadrupole moment Q (Stone, IAEA, INDC(NDS)-0833, 2021). A site's number counts its element's sites in the structure's order.", "Spin–orbit coupling is left out, which can move the gradients at and beside Ta. In our tests it moved some heavy elements' by next to nothing, and Bi's in Bi₂Se₃ by over half."], "caution": "Some of these results are doubtful; see the notes after them.", "values": {"sites": {"Sc": {"Vzz_1e21_V_per_m2": -1.6, "asymmetry": 0.43, "Vzz_axis": "at 62° to its shortest bond (to C)", "isotope": "45Sc", "quadrupole_coupling_size_MHz": 8.51, "highest_NQR_line_MHz": 1.79}, "Ta1": {"Vzz_1e21_V_per_m2": -4.64, "asymmetry": 0.19, "isotope": "181Ta", "quadrupole_coupling_size_MHz": 356, "highest_NQR_line_MHz": 76.0}, "Ta2": {"Vzz_1e21_V_per_m2": -5.29, "asymmetry": 0.26, "isotope": "181Ta", "quadrupole_coupling_size_MHz": 405, "highest_NQR_line_MHz": 86.2}, "C1": {"Vzz_1e21_V_per_m2": 0.34, "asymmetry": 0.66}, "C2": {"Vzz_1e21_V_per_m2": 0.35, "asymmetry": 0.86}, "P1": {"Vzz_1e21_V_per_m2": 1.93, "asymmetry": 0.3}, "P2": {"Vzz_1e21_V_per_m2": 1.87, "asymmetry": 0.42}}}, "structure": {"cell": {"a": 9.938, "b": 5.746, "c": 12.138, "beta": 105.86}, "sites": [["Sc", "8f", 0.045, 0.081, 0.8932], ["Ta", "8f", 0.1163, 0.4115, 0.0998], ["Ta", "8f", 0.2193, 0.419, 0.4002], ["C", "4c", 0.25, 0.25, 0], ["C", "8f", 0.0855, 0.2564, 0.5], ["P", "4e", 0, 0.576, 0.25], ["P", "8f", 0.1705, 0.0869, 0.2507]], "relaxed_in": "r²SCAN", "starting_structure": "a calculated one from the Open Quantum Materials Database"}, "ground_state": {"method": "r²SCAN", "program": "dft", "energy_above_hull_meV_per_atom": 96, "magnetic_order": "none"}, "notes_on_the_results": {"notes": ["At Ta1, Ta2, C1, C2, P1 and P2, a coarser mesh of k-points may change the gradient by up to a quarter, or by 0.04 × 10²¹ V/m² where it is small.", "Where the asymmetry is near 1, Vzz's sign and axis say little."]}, "run_times": {"this_property": ["r²SCAN single point with electric field gradients, 2 runs (24 atoms): 13 s (288 k-points) and 67 s (605 k-points) on 16 vCPUs."]}}